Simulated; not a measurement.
{"formula": "BaPdBiSb", "space_group": "Cmcm", "property": "orbital make-up of the electronic states", "method": {"name": "r²SCAN+rVV10, with Löwdin's projections of the states", "program": "our DFT code", "known_error": "In our tests on 61 crystals, our DFT code and VASP agreed within 0.05 eV on a centre and 1 point on a share nine times in ten, but another choice of orbitals often changes a share by 10 to 60% of itself, and typically moves a centre by 0.1 eV, or by 0.3 for an early metal's d and 0.7 for a metal's p."}, "notes": ["Our DFT code projects the states on free atoms' orbitals, made orthogonal by Löwdin's method, and our own script averages over energy, so counts and shares are approximate.", "A shell's centre is the mean energy of the middle 80% of its filled states, over all its element's atoms, and its marks are the means around their 10% and 90% points. Its count includes its share of the bonds, so a formally empty shell has one too.", "Energies are from the Fermi level, and states are counted down to −12 eV, or −17 for Ba 5p, Bi 6s, Bi 6p, Sb 5s and Sb 5p. A shell may have gaps between its marks, so its centre is a mean and needn't be a level. Weight in a distant band can pull a mark far out, and the centre too.", "Densities of states are of both spins, and are converged to about 5%, except beside narrow peaks and in dips. Those at the Fermi level are averaged over about 0.1 eV, so beside a steep edge they take in its tail.", "The rest of the states lies in shells that aren't named, such as most elements' outer s, or in no orbital, as between the atoms. Most metals' empty p shells aren't projected on, so their neighbours' counts and shares take in part of that weight.", "The empty d shell of Ba is projected on for the shares, and not for the counts.", "The d shell of Ba is wide enough to take in part of the neighbours' states, so its weight at the Fermi level can be too high.", "These states are calculated without spin–orbit coupling, which would split Ba 5p, Bi 6p and Sb 5p."], "values": {"filled_shells": {"Ba 5p": {"electrons_per_atom": 6.0, "centre_eV": -13.91, "lower_mark_eV": -14.1, "upper_mark_eV": -13.4}, "Pd 4d": {"electrons_per_atom": 9.4, "centre_eV": -3.17, "lower_mark_eV": -4.3, "upper_mark_eV": -1.7}, "Bi 6s": {"electrons_per_atom": 1.8, "centre_eV": -11.07, "lower_mark_eV": -12.3, "upper_mark_eV": -5.7}, "Bi 6p": {"electrons_per_atom": 3.6, "centre_eV": -2.92, "lower_mark_eV": -5.6, "upper_mark_eV": -0.6}, "Sb 5s": {"electrons_per_atom": 1.7, "centre_eV": -9.46, "lower_mark_eV": -11.0, "upper_mark_eV": -4.8}, "Sb 5p": {"electrons_per_atom": 3.9, "centre_eV": -2.79, "lower_mark_eV": -6.0, "upper_mark_eV": -0.8}}, "states_at_the_fermi_level_per_eV_per_atom": 0.31, "mean_states_per_eV_per_atom_in_ranges_from_the_fermi_level": {"−1.5 to 0 eV": 0.54, "−0.3 to 0 eV": 0.36, "0 to 0.3 eV": 0.38, "0 to 1.5 eV": 0.39}, "shares_at_the_fermi_level_percent": {"Bi 6p": 28, "Sb 5p": 28, "Ba 5d": 17, "Pd 4d": 16, "Sb 5s": 3, "Bi 6s": 2, "the rest": 6}, "states_at_the_fermi_level_per_eV_per_atom_of_its_element": {"Ba 5d": 0.21, "Pd 4d": 0.2, "Bi 6s": 0.024, "Bi 6p": 0.35, "Sb 5s": 0.033, "Sb 5p": 0.34}}, "structure": {"cell": {"a": 4.947, "b": 18.883, "c": 5}, "sites": [["Ba", "4c", 0, 0.1041, 0.25], ["Pd", "4c", 0, 0.3201, 0.25], ["Bi", "4c", 0, 0.7494, 0.25], ["Sb", "4c", 0, 0.4593, 0.25]], "relaxed_in": "r²SCAN+rVV10", "starting_structure": "a calculated one from the Open Quantum Materials Database"}, "ground_state": {"method": "r²SCAN+rVV10", "program": "our DFT code", "energy_above_hull_meV_per_atom": 17, "magnetic_order": "none"}, "notes_on_the_results": {"notes": ["Within 1.5 eV of the Fermi level the density of states, per eV and atom and averaged over about 0.1 eV, is highest (0.78) at −1.40 eV. Within 1.5 eV of the Fermi level it is lowest (0.30) at −0.05 eV."]}, "run_times": {"this_property": ["Our DFT code, r²SCAN+rVV10 single point with density of states, 2 runs (8 atoms, 448 k-points, 2,548-point k-mesh for the density of states): 38 to 39 s each on 16 vCPUs (AMD EPYC).", "Of these, the runs added for the analysis of the shells (methods run: r²SCAN+rVV10) used 10 vCPU-minutes.", "Of these, the runs added for the analysis of the Fermi level (methods run: r²SCAN+rVV10) used 10 vCPU-minutes.", "A calculation may also rest on runs that weren't added for it."]}}